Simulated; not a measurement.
{"formula": "ScAg2Zn", "space_group": "I-4m2", "property": "plasma frequency and Fermi velocity", "method": {"name": "r²SCAN", "program": "The DFT code and BoltzTraP2 26.3.1", "known_error": "In our tests on 28 metals, its plasma frequencies missed the measured ones by 13% in the median and were mostly too high, most of all in the magnets Fe and FeSn, at 1.7 and 2.6 times the measured."}, "notes": ["BoltzTraP2 interpolated the bands from 288 irreducible k-points. The sums over the Fermi surface are at 300 K, without spin–orbit coupling. The plasma frequency is Drude's, unscreened. All electrons are taken to have one mean free path λ, which isn't calculated. Correlations that make electrons heavier are left out."], "structure": {"cell": {"a": 4.309, "c": 7.528}, "sites": [["Sc", "2a", 0, 0, 0], ["Ag", "2b", 0, 0, 0.5], ["Ag", "2c", 0, 0.5, 0.25], ["Zn", "2d", 0, 0.5, 0.75]], "relaxed_in": "r²SCAN", "starting_structure": "a calculated one from the Alexandria database"}, "values": {"plasma_frequency_eV": 5.27, "rms_fermi_velocity_1e5_m_per_s": 6.34, "resistivity_times_mean_free_path_1e-16_ohm_m2": 11.5, "lowest_plasma_frequency_eV": 4.16, "highest_plasma_frequency_eV": 5.75, "resistivity_times_mean_free_path_along_best_axis_1e-16_ohm_m2": 9.8, "resistivity_times_mean_free_path_along_worst_axis_1e-16_ohm_m2": 17.8}, "ground_state": {"method": "r²SCAN", "program": "dft", "energy_above_hull_meV_per_atom": 81, "magnetic_order": "none"}, "notes_on_the_results": {"notes": ["The plasma frequency is 5.75 eV in the ab plane and 4.16 along c, with a root mean square of 5.27. On their own k-mesh, these sums have 0.46 states per eV and atom at the Fermi level.", "The resistivity times λ is 9.80 × 10⁻¹⁶ Ω m² in the ab plane and 17.8 along c, with a harmonic mean of 11.5.", "The remaining notes are on the crystal's structure and ground state.", "Another structure of this formula, one built by analogy with a form of ScMgAg₂, in space group Fm-3m, lies 17 meV per atom below the crystal."]}, "run_times": {"this_property": ["r²SCAN single point with band energies, 3 runs (4 atoms, 9×9×9 k-mesh): from 11 s (bands at 105 k-points) to 16 s (bands at 320 k-points) on 4 vCPUs (Intel Xeon), summing to 40 s.", "BoltzTraP2, band interpolation and Boltzmann transport, 2 runs (4 atoms, 4 bands): 8 s (105 irreducible k-points) and 8 s (288 irreducible k-points) on 4 vCPUs (AMD EPYC).", "Together these used 3.7 vCPU-minutes."]}}